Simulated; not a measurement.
{"material": "PtS₂ on ZrNBr", "family": "stacked monolayers of unlike semiconductors", "design": {"first": "ZrNBr", "second": "PtS2"}, "what": "The band offsets of one monolayer on another. The barrier for an electron is the second sheet's conduction edge less the first's, and for a hole the first's valence edge less the second's. Where a sheet's two faces are of different elements, the one named last faces the other sheet. A polar sheet's free structure may be given either way up. No sheet's stability was tested. Structures are Cartesian, in Å.", "method": "Each free sheet is relaxed in r²SCAN+rVV10 within its structure type, after a rough relaxation in PBEsol. Its band edges against the vacuum are HSE06's, with r²SCAN's shift by spin–orbit coupling. A slightly strained common cell, relaxed in r²SCAN+rVV10, adds the dipole that joining makes. It stands for a twisted or incommensurate stack, on which the spacing and binding depend. The sheets' mixing of states and screening of each other are left out, as are excitons, and an alloy is one ordered cell. All is in VASP, without spin polarisation.", "check_against_measurements": {"summary": "No barrier for electrons was scored against a measurement in this family. Five between dichalcogenides of Mo, W or Pt were missed by 0.07 eV on average (Baranowski 2017, Li 2021, Catanzaro 2023, Zhao 2024, Zhang 2025). The one that was found for another sheet, from MoS₂ into BN, is converted from two measurements for holes that disagree (Xing 2020, Huberich 2026), and the calculation is 1.3 eV under their mean. The barrier for holes failed its check, mostly through doubtful measurements that it missed by up to 2.8 eV, as from WSe₂ into SnS₂ (Zribi 2019). It was 0.4 to 0.5 eV too small into BN from three dichalcogenides (Ulstrup 2019, Sushko 2020, Magorrian 2022), and 0.4 too large from MoSe₂ into PbI₂ (Xiao 2020). From WS₂ into GaS it is 0.97 eV, against 0.58 for stoichiometric GaS and 0.92 for a sulphur-poor film (Lu 2021). The least change below is a guess from those misses. No binding energy was checked.", "properties": {"barrier for electrons": {"bar": "unchecked", "least_change_taken_as_resolved": "0.6 eV"}}, "failed": {"barrier for holes": "an error in a change of 1.12 eV, against a bar of 0.35 and 1.07 for predicting no change, mostly through three doubtful measurements among nine"}}, "caution": "Some of these results are doubtful; see the notes after them.", "first": {"name": "ZrNBr", "formula": "ZrNBr", "structure_type": "like β-ZrNCl", "edges_against_the_facing_vacuum_eV": {"r2SCAN": {"valence": -6.582, "conduction": -4.626}, "HSE06": {"valence": -6.989, "conduction": -4.391}, "HSE06_with_spin_orbit_shift": {"valence": -6.968, "conduction": -4.389}}, "edges_in_this_cell's_zone": ["0.15 Å⁻¹ from Γ", "K"], "gap_eV": 2.579, "least_direct_gap_eV": 3.064, "vacuum_rise_from_far_to_facing_side_eV": -0.0, "before_relaxing": {"symbols": ["Br", "Zr", "N", "N", "Zr", "Br"], "cell": [[3.62, 0.0, 0.0], [-1.81, 3.135012, 0.0], [0.0, 0.0, 20.678366]], "positions": [[1.81, 1.045004, 7.0], [0.0, 0.0, 9.039183], [-0.0, 2.090008, 9.489183], [0.0, 0.0, 11.189183], [-0.0, 2.090008, 11.639183], [1.81, 1.045004, 13.678366]]}, "relaxed": {"symbols": ["Br", "Zr", "N", "N", "Zr", "Br"], "cell": [[3.643729, 0.0, 0.0], [-1.821864, 3.155562, 0.0], [0.0, 0.0, 20.557215]], "positions": [[1.821864, 1.051854, 7.0], [0.0, -0.0, 8.977796], [0.0, 2.103708, 9.415787], [0.0, -0.0, 11.141428], [0.0, 2.103708, 11.579419], [1.821864, 1.051854, 13.557215]]}}, "second": {"name": "PtS2", "formula": "PtS2", "structure_type": "octahedra, like CdI₂", "edges_against_the_facing_vacuum_eV": {"r2SCAN": {"valence": -6.638, "conduction": -4.574}, "HSE06": {"valence": -7.033, "conduction": -4.344}, "HSE06_with_spin_orbit_shift": {"valence": -6.944, "conduction": -4.323}}, "edges_in_this_cell's_zone": ["0.49 Å⁻¹ from Γ", "0.46 Å⁻¹ from Γ"], "gap_eV": 2.621, "least_direct_gap_eV": 2.742, "vacuum_rise_from_far_to_facing_side_eV": -0.0, "before_relaxing": {"symbols": ["S", "Pt", "S"], "cell": [[3.4463, 0.0, 0.0], [-1.72315, 2.984583, 0.0], [0.0, 0.0, 16.719636]], "positions": [[-0.0, 1.989722, 7.0], [0.0, 0.0, 8.359818], [1.72315, 0.994861, 9.719636]]}, "relaxed": {"symbols": ["S", "Pt", "S"], "cell": [[3.526141, 0.0, 0.0], [-1.76307, 3.053728, 0.0], [0.0, 0.0, 16.491463]], "positions": [[-0.0, 2.035818, 7.0], [-0.0, 0.0, 8.245732], [1.76307, 1.017909, 9.491463]]}}, "alignment": "type II, with electrons in ZrNBr and holes in PtS₂, 2.46 eV apart", "barriers_from_first_into_second_eV": {"electron": 0.165, "hole": -0.124}, "stack": {"principal_strains": [[-0.016, -0.016], [0.0168, 0.0168]], "spacing_A": 3.427, "rigid_binding_meV_per_A2": 13.94, "rise_of_second_sheet_by_the_dipole_eV": 0.099, "before_relaxing": {"symbols": ["Br", "Zr", "N", "N", "Zr", "Br", "Br", "Zr", "N", "N", "Zr", "Br", "Br", "Zr", "N", "N", "Zr", "Br", "Br", "Zr", "N", "N", "Zr", "Br", "Br", "Zr", "N", "N", "Zr", "Br", "Br", "Zr", "N", "N", "Zr", "Br", "Br", "Zr", "N", "N", "Zr", "Br", "S", "Pt", "S", "S", "Pt", "S", "S", "Pt", "S", "S", "Pt", "S", "S", "Pt", "S", "S", "Pt", "S", "S", "Pt", "S"], "cell": [[9.486121, 0.0, 0.0], [4.743061, 8.215224, 0.0], [0.0, 0.0, 26.423678]], "positions": [[7.453382, 5.085615, 7.0], [8.130961, 7.04162, 8.977796], [9.486122, 5.476816, 9.415787], [8.130961, 7.04162, 11.141428], [9.486122, 5.476816, 11.579419], [7.453382, 5.085615, 13.557215], [10.841282, 3.912012, 7.0], [11.518862, 5.868017, 8.977796], [3.387901, 4.303213, 9.415787], [11.518862, 5.868017, 11.141428], [3.387901, 4.303213, 11.579419], [10.841282, 3.912012, 13.557215], [4.743061, 2.738408, 7.0], [5.420641, 4.694413, 8.977796], [6.775801, 3.129609, 9.415787], [5.420641, 4.694413, 11.141428], [6.775801, 3.129609, 11.579419], [4.743061, 2.738408, 13.557215], [8.130962, 1.564805, 7.0], [8.808541, 3.52081, 8.977796], [10.163702, 1.956006, 9.415787], [8.808541, 3.52081, 11.141428], [10.163702, 1.956006, 11.579419], [8.130962, 1.564805, 13.557215], [2.032741, 0.391202, 7.0], [2.71032, 2.347207, 8.977796], [4.065481, 0.782402, 9.415787], [2.71032, 2.347207, 11.141428], [4.065481, 0.782402, 11.579419], [2.032741, 0.391202, 13.557215], [10.163702, 7.432822, 7.0], [6.098221, 1.173603, 8.977796], [12.196442, 7.824023, 9.415787], [6.098221, 1.173603, 11.141428], [12.196442, 7.824023, 11.579419], [10.163702, 7.432822, 13.557215], [4.065481, 6.259218, 7.0], [0.0, 0.0, 8.977796], [6.098221, 6.650419, 9.415787], [0.0, 0.0, 11.141428], [6.098221, 6.650419, 11.579419], [4.065481, 6.259218, 13.557215], [11.828862, 5.255615, 19.423678], [11.151282, 7.21162, 18.177946], [9.796122, 5.646816, 16.932215], [8.440961, 4.082012, 19.423678], [7.763381, 6.038017, 18.177946], [6.408222, 4.473213, 16.932215], [1.66516, 1.734805, 19.423678], [10.473702, 3.69081, 18.177946], [9.118542, 2.126006, 16.932215], [5.053061, 2.908409, 19.423678], [4.375481, 4.864413, 18.177946], [3.020321, 3.29961, 16.932215], [7.763381, 0.561202, 19.423678], [7.085801, 2.517207, 18.177946], [5.730641, 0.952403, 16.932215], [9.118542, 7.602822, 19.423678], [3.697901, 1.343603, 18.177946], [7.085802, 7.994023, 16.932215], [5.730641, 6.429219, 19.423678], [0.31, 0.17, 18.177946], [13.184023, 6.82042, 16.932215]]}, "relaxed": {"symbols": ["Br", "Zr", "N", "N", "Zr", "Br", "Br", "Zr", "N", "N", "Zr", "Br", "Br", "Zr", "N", "N", "Zr", "Br", "Br", "Zr", "N", "N", "Zr", "Br", "Br", "Zr", "N", "N", "Zr", "Br", "Br", "Zr", "N", "N", "Zr", "Br", "Br", "Zr", "N", "N", "Zr", "Br", "S", "Pt", "S", "S", "Pt", "S", "S", "Pt", "S", "S", "Pt", "S", "S", "Pt", "S", "S", "Pt", "S", "S", "Pt", "S"], "cell": [[9.486121, 0.0, 0.0], [4.743061, 8.215224, 0.0], [0.0, 0.0, 26.496936]], "positions": [[7.452886, 5.085419, 7.001434], [8.129953, 7.040898, 8.99616], [9.485956, 5.476625, 9.451953], [8.131444, 7.042291, 11.189979], [9.486099, 5.476924, 11.649135], [7.461205, 5.090766, 13.642224], [10.841788, 3.911799, 7.001478], [11.518656, 5.869614, 8.996274], [3.387557, 4.303977, 9.452659], [11.518305, 5.868139, 11.190931], [3.38794, 4.303406, 11.646534], [10.838174, 3.91208, 13.64998], [4.743115, 2.738484, 7.0], [5.42028, 4.694054, 8.996837], [6.776713, 3.129699, 9.452621], [5.42179, 4.692835, 11.190059], [6.776226, 3.129524, 11.646826], [4.745034, 2.73928, 13.65094], [8.13129, 1.565368, 7.000441], [8.810093, 3.519862, 8.996393], [10.164824, 1.954975, 9.451285], [8.809091, 3.520132, 11.191056], [10.164141, 1.955935, 11.645008], [8.125563, 1.559602, 13.64161], [2.033146, 0.390709, 7.000437], [2.710893, 2.346977, 8.996812], [4.065581, 0.782195, 9.452548], [2.711238, 2.348446, 11.190555], [4.065482, 0.782479, 11.646419], [2.027406, 0.399005, 13.631067], [10.163784, 7.433334, 7.001409], [6.098678, 1.174208, 8.996655], [12.196732, 7.825131, 9.451249], [6.097512, 1.173713, 11.190464], [12.196151, 7.824421, 11.644646], [10.163676, 7.431122, 13.648521], [4.06498, 6.259281, 7.000475], [-0.00038, 0.000495, 8.994414], [6.096928, 6.650538, 9.451218], [-0.001063, 0.000421, 11.188656], [6.097875, 6.650682, 11.642815], [4.070917, 6.252518, 13.630361], [11.828104, 5.257814, 19.495158], [11.148088, 7.213012, 18.28227], [9.794415, 5.6463, 17.065131], [8.440715, 4.077557, 19.493918], [7.761931, 6.034666, 18.282457], [6.404333, 4.470513, 17.068447], [1.668684, 1.735824, 19.496106], [10.475252, 3.691128, 18.281473], [9.124775, 2.128946, 17.070261], [5.052648, 2.908727, 19.492144], [4.373813, 4.865495, 18.280875], [3.021975, 3.299207, 17.064027], [7.761671, 0.562478, 19.495817], [7.085867, 2.516188, 18.279263], [5.733596, 0.952967, 17.062644], [9.116081, 7.602213, 19.494998], [3.699097, 1.343486, 18.278955], [7.087315, 7.986594, 17.076234], [5.730073, 6.428249, 19.496936], [0.310353, 0.170627, 18.284946], [13.17904, 6.827369, 17.076683]]}}, "notes_on_the_results": {"warnings": ["One barrier is too near zero for this method to settle the type of alignment."]}, "run_times": ["r²SCAN+rVV10 relaxation of a free sheet in VASP, on 9×9 k-points, 2 runs (3 to 6 atoms): 196 to 498 s each on 16 vCPUs (Intel Xeon).", "r²SCAN and HSE06 bands of a free sheet in VASP, on 18×18 k-points, 2 runs (3 to 6 atoms): 285 to 741 s each on 16 vCPUs (AMD EPYC, Intel Xeon).", "r²SCAN bands of a free sheet with spin–orbit coupling in VASP, on 36×36 k-points, 2 runs (3 to 6 atoms): 313 to 809 s each on 16 vCPUs (AMD EPYC).", "r²SCAN+rVV10 search for the stack's spacing in VASP, on 3×3 k-points, 2 runs (63 atoms): 1,934 to 2,676 s each on 16 vCPUs (AMD EPYC).", "r²SCAN+rVV10 relaxation of the stack in VASP, on 3×3 k-points (63 atoms): 6,807 s on 16 vCPUs (AMD EPYC).", "r²SCAN+rVV10 energy and dipole of the stack in VASP, on 3×3 k-points (63 atoms): 2,502 s on 16 vCPUs (AMD EPYC).", "r²SCAN+rVV10 energy and dipole of the stack's lower sheet in VASP, on 3×3 k-points (42 atoms): 1,003 s on 16 vCPUs (AMD EPYC).", "r²SCAN+rVV10 energy and dipole of the stack's upper sheet in VASP, on 3×3 k-points (21 atoms): 412 s on 16 vCPUs (Intel Xeon)."]}